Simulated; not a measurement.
{"material": "amorphous SiO₂/largely crystalline HfO₂ with an oxide layer of Th", "family": "dipole layers between amorphous silica and largely crystalline hafnia", "design": {"dopant": "Th", "codopant": null, "share": 50}, "added_cations_1e14_per_cm2": {"Th": 7.26}, "method": "Learned potentials made this structure. NEP89 quenched the two films, and PET-MAD relaxed them, and then, with every mass set to 25 u, melted the middle of the stack at 5000 K, held it at 3200 K for 4.5 ps, cooled it to 1400 K in 9 ps and then to 100 K, and relaxed it. r²SCAN at 500 eV (PAW, Γ point, dipole correction) then relaxed it for up to 12 steps, towards 0.12 eV/Å. Atoms tagged 0 stayed where the potentials put them, and those tagged 2 moved as one body. The undoped stacks' and crystalline oxides' values were calculated beforehand in the DFT code, with the same PAW files. A threshold shift is the vacuum step of a blank, which is the same stack with a layer of HfO₂, less this stack's.", "check_against_measurements": "This method missed its check: for six elements, differences between mean shifts were 0.32 V off, where 0.25 was allowed and predicting no change gives 0.44. That supports a large change's direction, and not its size. The other quantities are unchecked. No measured shift was compared for Th.", "limits": "There is no silicon channel, gate metal or fixed charge, and the layer was put at the interface by hand. The potentials have no explicit long-range electrostatics. PET-MAD's energies favour large dipoles more than r²SCAN's do, so it probably exaggerates differences between layers. The slab's free faces can set its gap. The melt's height is fixed by an assumed volume for each oxide, which the added thickness mostly repeats.", "note": "This is one small glass. Its step scatters from glass to glass by 0.6 to 1.2 V, depending on the layer, so only the mean of many is a prediction. A state's shares are as the DFT code divides it among the atoms, and another division would give other shares.", "zero_of_the_shifts": "The blank only adds HfO₂ to HfO₂, which should shift nothing, yet its vacuum step lies 0.26 ± 0.05 V from that of the stack with no layer, for an unknown cause. So the zero of these shifts is unsure by about that much, and those from the blank were mostly more negative than the measured ones.", "threshold_shift_of_all_cells_V": {"mean": -0.469, "standard_error": 0.066, "cells": 127, "mean_from_the_stack_with_no_layer": -0.197}, "r2SCAN": {"vacuum_step_hafnia_less_silica_eV": -0.913, "slab_gap_eV": 3.917, "highest_filled_state_shares": {"O": 0.93, "Si": 0.01, "Hf": 0.02, "Th": 0.04}, "lowest_empty_state_shares": {"O": 0.42, "Si": 0.0, "Hf": 0.53, "Th": 0.05}, "threshold_shift_V": -0.763, "largest_force_left_eV_per_angstrom": 0.54, "dopants": {"Th": {"effective_coordination_number": 6.17, "oxygen_bond_angstrom": 2.377, "share_of_its_oxygens_on_Si": 0.35, "share_of_its_oxygens_on_Hf": 0.65}}, "Si_O_Si_bridges": 41, "oxygens_on_one_Si": 14, "O_O_bonds": 0}, "structure_from_the_learned_potentials": {"cell_angstrom": [10.5, 10.5, 30.0], "elements": "O O O O Si O O Si Si Si O O Si O O O O Si Si O O O O O Si Si O Si O O O O O Si Si Si O Si Si Si Si O O O O O O Si O O O O O O O O O O Si Si Si O O Si O O Si O O O Si O O O Hf O O Hf O O O Hf O O Hf O Hf Hf O O O O Hf Hf Hf O O O Hf Hf O O O O O O O Hf Hf Hf Hf O O Hf Hf O O O O Hf O O Hf Hf O Hf O Hf O O O Hf O O O O O O Hf O O O O O O O Th O O O Th Th Th O O Th Th O O O Th O Th O O O O O", "tags": "010010111110011101101110100110101000000001110010011010100001000001101110212112121222212221121112211222222211111112221111121121121212121222221211111111111111111111111111", "positions_angstrom": [[6.782, 2.084, 7.63], [8.838, 8.477, 10.853], [2.41, 1.189, 8.428], [6.141, 0.869, 5.391], [1.239, 4.757, 12.678], [6.708, 7.78, 6.659], [5.248, 6.556, 12.758], [1.034, 8.942, 14.051], [10.451, 4.96, 9.965], [1.948, 5.531, 15.465], [1.211, 1.214, 10.821], [4.824, 8.987, 5.512], [7.979, 6.825, 7.077], [5.374, 2.212, 12.129], [4.511, 6.125, 10.167], [1.167, 5.266, 11.096], [10.348, 5.186, 8.313], [2.345, 0.513, 9.892], [8.355, 7.188, 9.999], [9.706, 1.882, 8.033], [3.693, 0.889, 10.685], [8.396, 9.867, 13.074], [9.251, 5.915, 10.449], [5.014, 4.557, 7.828], [9.094, 8.527, 12.467], [10.426, 5.354, 6.697], [1.465, 5.712, 6.245], [10.299, 1.964, 11.038], [2.089, 9.445, 9.514], [2.702, 5.34, 8.523], [10.19, 3.389, 10.286], [10.083, 3.88, 6.141], [6.943, 0.787, 14.753], [9.359, 0.531, 8.867], [7.016, 2.098, 6.018], [4.957, 0.007, 6.119], [5.346, 5.989, 5.569], [6.513, 0.741, 8.488], [1.21, 9.049, 8.151], [5.143, 7.518, 6.179], [9.977, 2.309, 6.487], [6.885, 6.759, 10.517], [2.56, 8.474, 13.955], [2.83, 4.149, 15.676], [9.336, 6.486, 6.202], [7.905, 10.429, 8.506], [5.286, 8.698, 11.304], [2.366, 6.455, 7.396], [0.948, 1.643, 6.152], [8.406, 7.253, 13.192], [6.034, 1.28, 9.927], [7.331, 5.355, 7.266], [0.535, 5.364, 16.232], [8.602, 1.874, 5.678], [4.197, 3.474, 9.971], [1.222, 7.476, 7.941], [6.362, 3.542, 5.618], [3.753, 7.246, 7.042], [2.174, 0.802, 6.832], [5.415, 7.094, 11.171], [5.979, 4.816, 6.547], [10.334, 9.829, 8.426], [5.356, 10.391, 7.717], [4.13, 4.898, 9.144], [1.809, 9.721, 6.804], [1.981, 3.337, 12.893], [4.788, 2.125, 10.66], [3.577, 0.885, 6.011], [9.23, 0.937, 10.406], [7.805, 3.684, 13.474], [9.337, 3.269, 13.554], [8.545, 7.534, 8.397], [7.624, 5.579, 22.783], [7.615, 6.883, 18.561], [2.372, 6.698, 23.079], [8.318, 1.568, 19.97], [8.27, 5.758, 16.113], [9.374, 1.446, 23.08], [9.404, 4.257, 20.872], [7.622, 8.105, 22.59], [9.197, 1.267, 17.385], [4.122, 4.114, 24.179], [4.114, 2.857, 22.596], [5.873, 8.07, 24.542], [2.372, 1.449, 23.081], [6.323, 0.422, 17.557], [5.874, 6.696, 23.074], [4.122, 9.363, 24.177], [2.375, 5.264, 24.609], [8.46, 9.284, 16.875], [4.722, 5.226, 18.262], [0.619, 8.104, 22.593], [7.698, 7.782, 20.353], [4.326, 7.679, 14.566], [4.268, 5.858, 20.157], [5.876, 5.262, 24.603], [0.62, 2.855, 22.598], [3.992, 7.662, 19.208], [5.356, 0.178, 15.841], [5.874, 1.447, 23.079], [9.373, 2.819, 24.551], [2.37, 8.071, 24.549], [5.872, 0.011, 24.606], [2.374, 0.013, 24.607], [4.122, 0.332, 22.787], [7.622, 2.854, 22.595], [5.739, 4.152, 20.483], [3.018, 8.281, 17.625], [7.744, 3.393, 20.384], [7.94, 0.061, 18.627], [4.222, 2.755, 20.503], [3.463, 10.158, 18.411], [1.986, 9.497, 20.495], [0.622, 9.36, 24.178], [7.623, 9.359, 24.176], [9.374, 0.009, 24.607], [0.2, 8.547, 12.709], [5.734, 9.001, 14.242], [9.295, 8.988, 19.469], [6.715, 5.427, 17.389], [2.17, 6.664, 20.95], [7.623, 0.33, 22.789], [0.775, 4.8, 20.427], [4.226, 3.534, 17.006], [9.372, 8.068, 24.545], [0.662, 8.038, 20.297], [5.876, 6.856, 20.964], [7.624, 4.113, 24.176], [5.552, 1.302, 20.952], [9.372, 5.262, 24.605], [2.894, 4.357, 20.487], [0.623, 4.111, 24.182], [3.642, 2.449, 18.607], [5.872, 2.822, 24.547], [0.4, 6.211, 19.054], [0.623, 0.328, 22.788], [0.625, 5.577, 22.789], [2.372, 2.821, 24.552], [9.375, 6.696, 23.076], [4.114, 8.107, 22.593], [1.334, 1.844, 16.75], [4.122, 5.581, 22.788], [6.035, 3.819, 16.383], [9.453, 6.986, 21.055], [9.838, 2.067, 12.576], [5.641, 6.412, 15.582], [2.454, 1.779, 14.46], [10.186, 4.604, 13.198], [6.637, 9.433, 19.922], [2.806, 6.778, 16.104], [7.134, 5.716, 13.994], [1.709, 1.048, 18.795], [6.014, 0.019, 12.577], [7.928, 4.069, 18.421], [1.116, 8.599, 18.124], [9.92, 3.416, 17.2], [9.075, 0.22, 15.235], [9.693, 2.626, 15.014], [4.157, 0.533, 13.914], [4.205, 8.986, 16.193], [9.71, 7.441, 17.21], [2.669, 1.441, 20.889], [4.33, 9.702, 20.509], [1.882, 5.768, 13.826], [0.089, 8.471, 15.326], [0.714, 3.255, 19.071], [4.114, 1.75, 16.086], [0.91, 0.087, 14.249]]}, "structure_after_r2SCAN": {"cell_angstrom": [10.5, 10.5, 30.0], "elements": "O O O O Si O O Si Si Si O O Si O O O O Si Si O O O O O Si Si O Si O O O O O Si Si Si O Si Si Si Si O O O O O O Si O O O O O O O O O O Si Si Si O O Si O O Si O O O Si O O O Hf O O Hf O O O Hf O O Hf O Hf Hf O O O O Hf Hf Hf O O O Hf Hf O O O O O O O Hf Hf Hf Hf O O Hf Hf O O O O Hf O O Hf Hf O Hf O Hf O O O Hf O O O O O O Hf O O O O O O O Th O O O Th Th Th O O Th Th O O O Th O Th O O O O O", "tags": "010010111110011101101110100110101000000001110010011010100001000001101110212112121222212221121112211222222211111112221111121121121212121222221211111111111111111111111111", "positions_angstrom": [[6.782, 2.084, 7.63], [8.779, 8.484, 10.829], [2.41, 1.189, 8.428], [6.141, 0.869, 5.391], [1.532, 4.774, 12.38], [6.708, 7.78, 6.659], [5.346, 6.643, 12.583], [1.449, 9.018, 13.438], [10.534, 4.966, 9.924], [2.256, 5.717, 15.032], [1.114, 1.13, 10.677], [4.824, 8.987, 5.512], [7.979, 6.825, 7.077], [5.277, 2.241, 12.172], [4.566, 6.187, 10.049], [1.374, 5.284, 10.818], [10.348, 5.186, 8.313], [2.339, 0.484, 9.866], [8.419, 7.149, 9.987], [9.706, 1.882, 8.033], [3.614, 0.946, 10.728], [9.022, 9.933, 12.922], [9.42, 5.983, 10.467], [5.014, 4.557, 7.828], [9.436, 8.473, 12.348], [10.426, 5.354, 6.697], [1.465, 5.712, 6.245], [10.302, 1.973, 11.0], [2.126, 9.418, 9.486], [2.702, 5.34, 8.523], [10.217, 3.413, 10.296], [10.083, 3.88, 6.141], [7.447, 0.975, 14.248], [9.359, 0.531, 8.867], [7.016, 2.098, 6.018], [4.957, 0.007, 6.119], [5.346, 5.989, 5.569], [6.513, 0.741, 8.488], [1.21, 9.049, 8.151], [5.143, 7.518, 6.179], [9.977, 2.309, 6.487], [7.002, 6.557, 10.496], [2.95, 8.521, 13.371], [3.076, 4.318, 15.312], [9.336, 6.486, 6.202], [7.905, 10.429, 8.506], [5.582, 8.729, 11.037], [2.366, 6.455, 7.396], [0.948, 1.643, 6.152], [8.779, 7.286, 13.211], [6.008, 1.281, 9.933], [7.331, 5.355, 7.266], [0.8, 5.632, 15.736], [8.602, 1.874, 5.678], [4.216, 3.486, 9.969], [1.222, 7.476, 7.941], [6.362, 3.542, 5.618], [3.753, 7.246, 7.042], [2.174, 0.802, 6.832], [5.535, 7.119, 11.008], [5.979, 4.816, 6.547], [10.334, 9.829, 8.426], [5.356, 10.391, 7.717], [4.13, 4.898, 9.144], [1.809, 9.721, 6.804], [2.263, 3.348, 12.474], [4.76, 2.134, 10.684], [3.577, 0.885, 6.011], [9.137, 1.01, 10.395], [8.024, 3.905, 12.874], [9.486, 3.466, 13.313], [8.545, 7.534, 8.397], [7.722, 5.761, 22.159], [7.871, 7.202, 17.954], [2.47, 6.88, 22.456], [8.546, 1.778, 19.606], [8.563, 5.836, 15.776], [9.472, 1.629, 22.457], [9.522, 4.407, 20.136], [7.72, 8.288, 21.967], [9.87, 1.518, 17.182], [4.22, 4.297, 23.556], [4.212, 3.04, 21.973], [5.97, 8.253, 23.919], [2.47, 1.632, 22.457], [6.804, 0.884, 17.093], [5.972, 6.879, 22.451], [4.22, 9.546, 23.554], [2.473, 5.446, 23.986], [8.93, 9.646, 16.377], [4.935, 5.324, 17.72], [0.717, 8.287, 21.97], [7.851, 8.036, 19.776], [4.747, 8.113, 14.131], [4.402, 6.002, 19.591], [5.974, 5.445, 23.979], [0.718, 3.038, 21.975], [4.135, 7.795, 18.591], [5.959, 0.34, 15.418], [5.971, 1.629, 22.456], [9.471, 3.002, 23.927], [2.468, 8.254, 23.925], [5.97, 0.193, 23.982], [2.472, 0.195, 23.983], [4.22, 0.514, 22.164], [7.72, 3.037, 21.972], [5.795, 4.368, 20.001], [3.225, 8.508, 17.042], [7.799, 3.575, 19.879], [8.338, 0.336, 18.206], [4.296, 2.918, 19.854], [3.571, 10.349, 17.896], [2.21, 9.583, 20.07], [0.72, 9.542, 23.554], [7.721, 9.542, 23.552], [9.471, 0.192, 23.984], [0.554, 8.361, 12.24], [6.535, 8.985, 13.899], [9.519, 9.29, 19.082], [6.796, 5.816, 16.934], [2.215, 6.791, 20.308], [7.721, 0.512, 22.165], [0.909, 5.02, 19.811], [4.6, 3.659, 16.37], [9.47, 8.25, 23.922], [0.795, 8.28, 19.72], [6.026, 7.071, 20.335], [7.722, 4.295, 23.552], [5.691, 1.527, 20.345], [9.47, 5.444, 23.981], [3.014, 4.529, 19.878], [0.721, 4.294, 23.558], [3.834, 2.62, 17.924], [5.97, 3.005, 23.924], [0.357, 6.271, 18.365], [0.721, 0.511, 22.164], [0.723, 5.759, 22.165], [2.469, 3.004, 23.929], [9.473, 6.878, 22.452], [4.212, 8.289, 21.97], [1.734, 1.432, 15.783], [4.22, 5.763, 22.164], [6.299, 4.305, 15.56], [9.586, 7.138, 20.442], [9.974, 2.076, 12.576], [5.968, 6.839, 15.331], [3.104, 1.653, 13.72], [10.506, 4.64, 12.947], [6.852, 9.684, 19.279], [3.116, 6.991, 15.608], [7.246, 5.788, 13.734], [1.79, 1.322, 17.992], [6.679, -0.037, 12.282], [7.819, 4.235, 17.926], [1.305, 8.696, 17.64], [9.881, 3.946, 16.899], [9.816, 0.565, 14.856], [9.62, 2.989, 14.856], [4.724, 0.081, 13.532], [4.651, 9.243, 15.828], [9.968, 7.628, 16.548], [2.777, 1.613, 20.229], [4.44, 9.892, 19.916], [2.206, 5.843, 13.399], [0.605, 8.767, 14.846], [1.002, 3.516, 18.378], [4.704, 1.916, 15.385], [1.391, 0.151, 13.374]]}, "run_times": ["melt and quench of 2 cells with the learned potential PET-MAD, 64 runs (168 atoms): 2,776 to 5,001 s each on 4 vCPUs (AMD EPYC, Intel Xeon).", "r²SCAN relaxation, 127 runs (168 atoms): 162 to 802 s each on 16 vCPUs (AMD EPYC, Intel Xeon).", "HSE06 single point, 4 runs (168 atoms): 509 to 933 s each on 16 vCPUs (AMD EPYC, Intel Xeon)."]}